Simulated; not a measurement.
{"formula": "YbSbO3", "space_group": "R-3", "property": "relaxed structure and formation energy", "method": {"name": "r²SCAN", "program": "our DFT code", "known_error": "On oxides and halides in our tests, it missed measured formation enthalpies by 0.07 eV per atom and volumes by 1% on average. Its competing phases and elements may have used any of our builds. Put on one zero, their energies agreed within 0.13 meV per atom in nine of ten, but about one magnetic run in fifty ended in another state."}, "notes": ["A learned potential took the relaxation's first steps, and DFT finished it. No distortion of lower symmetry was looked for, except any that an order of spins or orbitals brings, so the crystal may be unstable against one.", "The values with spin–orbit coupling rest on a further run, with no atom moved and the spins started along c. All the others leave it out. In our tests on six compounds, our DFT code and VASP differed by 0.01 eV per atom on average in the coupling's effect on the formation energy.", "The hull is built from a list of measured and predicted phases of these elements, in the same method. Most of those were relaxed by a learned potential and then loosely by DFT, which in a few left the potential's cell as it was.", "The formation energy is relative to fcc Yb, rhombohedral Sb and O₂ molecules.", "Our list of phases has no other structure of this formula, so none was compared.", "r²SCAN binds trivalent Yb too weakly, by about 0.6 eV for each Yb atom beyond its usual error, and divalent YbCl₂ by 0.4, in our tests against measurement. It also puts Yb's filled 4f levels too high, which narrows the gap of a compound of divalent Yb or closes it.", "Beside the open 4f shell of trivalent Ce, Eu or Yb, the gap in r²SCAN usually opens at the 4f levels, and was 4 to 8 times too narrow in our tests on five oxides.", "r²SCAN can choose the wrong magnetic order, or give one to a crystal that really has none."], "caution": "Some of these results are doubtful; see the notes after them.", "structure": {"cell": {"a": 5.988, "c": 14.574}, "sites": [["Yb", "6c", 0, 0, 0.1353], ["Sb", "6c", 0, 0, 0.3449], ["O", "18f", 0.0469, 0.4459, 0.4109]], "relaxed_in": "r²SCAN", "before_relaxation": {"source": "a calculated one from the Alexandria database", "space_group": "R3", "cell": {"a": 5.712, "c": 14.823}, "sites": [["Yb", "3a", 0, 0, 0], ["Yb", "3a", 0, 0, 0.2755], ["Sb", "3a", 0, 0, 0.4875], ["Sb", "3a", 0, 0, 0.7839], ["O", "9b", 0.0626, 0.7267, 0.5554], ["O", "9b", 0.0755, 0.3787, 0.0681]]}}, "values": {"formation_energy_eV_per_atom": -2.308, "energy_above_hull_meV_per_atom": 186, "cohesive_energy_eV_per_atom": 4.93, "band_gap_eV": 0.43, "gap_is_direct": false, "least_direct_gap_eV": 0.45, "density_g_per_cm3": 7.55, "volume_Å3_per_atom": 15.09, "magnetic_order": "antiferromagnetic", "kind_of_order_is_decided_in_this_method": true, "net_moment_μB_per_formula_unit": 0.0, "formation_energy_with_spin_orbit_eV_per_atom": -2.324, "band_gap_with_spin_orbit_eV": 0.43, "dimensions_of_bonding": 3, "is_polar": false, "nearest_neighbours_Å": {"Sb–O": 2.03, "Yb–O": 2.19}, "neighbours": {"Yb": "6 O (3 at 2.19 and 3 at 2.35 Å)", "Sb": "6 O (3 at 2.03 and 3 at 2.72 Å) [SbO₃ trigonal pyramid]", "O": "2 Sb at 2.03 and 2.72 Å and 2 Yb at 2.19 and 2.35 Å"}, "shortest_distances_of_other_pairs_Å": {"Yb–Sb": 3.06, "Sb–Sb": 3.47, "Yb–Yb": 3.58}, "lowest_mixture_of_other_formulas": [{"formula": "Yb3Sb5O12", "space_group": "I-43m", "share_of_atoms": 0.533, "formation_energy_eV_per_atom": -2.24}, {"formula": "Yb3SbO7", "space_group": "Cmcm", "share_of_atoms": 0.44, "formation_energy_eV_per_atom": -2.952, "structure_is_by_analogy": true}, {"formula": "Sb", "share_of_atoms": 0.027}], "energy_above_that_mixture_meV_per_atom": 186}, "notes_on_the_results": {"notes": ["The crystal's relaxation moved far from the starting structure.", "The crystal's relaxation began in space group R3 with 10 atoms in the primitive cell, and ended within 0.03 Å of the higher symmetry of space group R-3.", "Through its 6 O, Yb shares a face with 1 Sb, edges with 3 Yb, and corners with 9 Sb. Through its 6 O, Sb shares a face with 1 Yb, edges with 3 Sb, and corners with 9 Yb.", "The strongest bonds, judged by their lengths, form layers, but the longer bonds between those, of which the shortest is Sb–O at 2.72 Å, add up to enough for the network to count as three-dimensional. They wouldn't if all were about 0.1 Å longer, so calling it three-dimensional says little about how firmly the layers hold.", "The band gap is indirect, from a point near k = (0.24, 0.11, 1.46) to the zone-boundary point k = (0, 0.5, 1). The least direct gap lies at a point near k = (0.24, 0.11, 1.46). Here k is in the reciprocal axes of the conventional cell.", "Spin–orbit coupling changes the gap by at most a third, and on average narrows the direct gaps by under a third of the least one, so the bands are taken not to be inverted by it."]}, "run_times": {"relaxation_and_ground_state": ["The learned potential PET-MAD, first guess at the structure, which DFT may not use (10 atoms): 11 s on 4 vCPUs (Intel Xeon).", "Our DFT code, r²SCAN single point, 9 runs (10 atoms): from 18 s (5×5×5 k-mesh, light settings) to 34 s (5×5×5 k-mesh, spin-polarised, light settings) on 4 vCPUs (Intel Xeon), summing to 3.7 min.", "Our DFT code, r²SCAN single point, 14 runs (spin-polarised): from 9 s (20 atoms, 64 k-points, light settings) to 28 s (40 atoms, 49 k-points, light settings) on 16 vCPUs (Intel Xeon), summing to 4.5 min.", "Our DFT code, r²SCAN relaxation, 5 runs (10 atoms): from 19 s (676 k-points, 2 steps) to 59 s (7×7×7 k-mesh, spin-polarised, 10 steps) on 16 vCPUs (Intel Xeon), summing to 3.4 min.", "Our DFT code, r²SCAN single point (10 atoms, 5×5×5 k-mesh, spin-polarised, light settings): 5.9 min on 4 vCPUs (Intel Xeon).", "Our DFT code, r²SCAN single point with band energies, 2 runs (10 atoms, 7×7×7 k-mesh, spin-polarised): 19 s (bands at 147 k-points) and 39 s (bands at 39 k-points) on 16 vCPUs (Intel Xeon).", "Our DFT code, r²SCAN single point with band energies (10 atoms, 98 k-points, bands at 11 k-points, spin-polarised): 33 s on 4 vCPUs (Intel Xeon).", "Our DFT code, r²SCAN+SOC single point with band energies, 2 runs (10 atoms, 98 k-points): 21 s (bands at 11 k-points) and 54 s (with a search for the band edges over many further k-points) on 16 vCPUs (Intel Xeon).", "Together these used 3.4 vCPU-hours."]}}